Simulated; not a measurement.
{"formula": "ZrP2Se6", "space_group": "P4_2/m", "property": "relaxed structure and formation energy", "method": {"name": "r²SCAN+rVV10", "program": "dft"}, "notes": ["A learned potential took the relaxation's first steps, and DFT finished it. No distortion of lower symmetry was looked for, except any that an order of spins or orbitals brings, so the crystal may be unstable against one.", "The hull is built from a list of measured and predicted phases of these elements, in the same method. Most of those were relaxed by a learned potential and then loosely by DFT, which in a few left the potential's cell as it was.", "In our tests the cohesive energies of 22 transition metals missed by 0.4 eV per atom on average, and a compound carries its elements' errors in proportion.", "A label such as Se1 counts that element's sites, in the structure's order.", "The gap in r²SCAN+rVV10 is typically 20 to 30% too narrow, by our tests."], "values": {"formation_energy_eV_per_atom": -0.58, "energy_above_hull_meV_per_atom": 13, "cohesive_energy_eV_per_atom": 3.83, "band_gap_eV": 1.27, "gap_is_direct": false, "least_direct_gap_eV": 1.44, "density_g_per_cm3": 4.29, "volume_Å3_per_atom": 26.98, "magnetic_order": "none", "dimensions_of_bonding": 3, "is_polar": false, "nearest_neighbours_Å": {"P–Se": 2.17, "Zr–Se": 2.73}, "neighbours": {"Zr": "8 Se (4 at 2.73 and 4 at 3.05 Å) [distorted ZrSe₈ triangular dodecahedron]", "P": "3 Se (2 at 2.17 and 1 at 2.19 Å) and 1 P at 2.25 Å", "Se1": "1 P at 2.19 Å and 2 Zr at 3.05 Å", "Se2": "1 P at 2.17 Å and 1 Zr at 2.73 Å (P–Se–Zr 91°)"}, "lowest_mixture_of_other_formulas": [{"formula": "P2Se3", "space_group": "P2_1/c", "share_of_atoms": 0.556, "formation_energy_eV_per_atom": -0.069, "structure_is_by_analogy": true}, {"formula": "ZrSe3", "space_group": "P2_1/m", "share_of_atoms": 0.444, "formation_energy_eV_per_atom": -1.243, "structure_is_from": "the Materials Project"}], "energy_above_that_mixture_meV_per_atom": 11}, "structure": {"cell": {"a": 6.954, "c": 10.042}, "sites": [["Zr", "2e", 0, 0, 0.25], ["P", "4j", 0.0562, 0.3486, 0], ["Se", "4j", 0.193, 0.8441, 0], ["Se", "8k", 0.2181, 0.3113, 0.1832]], "relaxed_in": "r²SCAN+rVV10", "before_relaxation": {"source": "a guess, made by putting other elements into another crystal's structure, and relaxing or resizing it with learned potentials", "space_group": "P4_2/m", "cell": {"a": 7.129, "c": 10.042}, "sites": [["Zr", "2e", 0, 0, 0.25], ["P", "4j", 0.0545, 0.349, 0], ["Se", "4j", 0.1868, 0.8433, 0], ["Se", "8k", 0.208, 0.3085, 0.1848]]}}, "notes_on_the_results": {"notes": ["Through its 8 Se, Zr shares edges with 2 Zr and 4 P. Through its 3 Se, P shares edges with 2 Zr.", "The formation energy is relative to ω-Zr (lower in r²SCAN+rVV10 than its usual form), black P (measured enthalpies usually start from red P or else from white P, which lies higher) and trigonal Se.", "The crystal lies 13 meV per atom above another structure of this formula, one from Alexandria in space group R3. That structure has a formation energy of −0.593 eV per atom and 27.1 Å³ per atom, and is listed with 9 atoms in its primitive cell. On its own mesh of k-points, that structure's gap is 1.8 eV in r²SCAN+rVV10.", "The relaxed crystal is itself among the listed phases, one built by analogy with a form of ZrP₂S₆.", "No moments survive from a start with parallel spins.", "The band gap is indirect, from X to M. The least direct gap lies at a point near k = (0.04, 0.25, 0). Here k is in the reciprocal axes of the conventional cell."], "on_the_method": {"known_error": "On compounds with a large volume per atom in our tests, it missed measured formation enthalpies by 0.06 eV per atom and volumes by 1.7% on average. Its competing phases and elements may have used any of our builds. Put on one zero, their energies agreed within 0.13 meV per atom in nine of ten, but about one magnetic run in fifty ended in another state."}}, "run_times": {"relaxation_and_ground_state": ["The learned potential PET-MAD, first guess at the structure, which DFT may not use (18 atoms): 12 s on 4 vCPUs (AMD EPYC).", "r²SCAN+rVV10 single point, 2 runs (18 atoms): 9 s (96 k-points) and 11 s (36 k-points, spin-polarised) on 16 vCPUs (AMD EPYC).", "r²SCAN+rVV10 relaxation (18 atoms, 36 k-points, 9 steps): 19 s on 16 vCPUs (AMD EPYC).", "r²SCAN+rVV10 single point with band energies, 4 runs (18 atoms, 36 k-points): from 8 s (bands at 13 k-points) to 15 s (bands at 48 k-points) on 16 vCPUs (AMD EPYC), summing to 46 s.", "Together these used 23 vCPU-minutes."]}}